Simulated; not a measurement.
{"formula": "Ca4PrO(BO3)3", "space_group": "Cm", "property": "relaxed structure and ground state", "method": {"name": "r²SCAN", "program": "our DFT code", "in_general": "The crystal is relaxed with density functional theory in our DFT code, a plane-wave PAW code, using r²SCAN, a meta-GGA functional, with spin. DFT starts from a learned potential's guess (PET-MAD or PET-OMat) where that lies near the starting structure, and from the starting structure too where the guess goes far. A few collinear magnetic orders are tried wherever a moment survives, and the relaxation keeps the starting symmetry unless such an order lowers it. All this is at 0 K, for perfectly ordered crystals, without zero-point energy, spin–orbit coupling, a Hubbard U or long-range dispersion forces.", "caveats": ["Holding 4f in the core leaves false steps in formation energy. Beyond La's own error against measurement, our sesquioxides in plain r²SCAN are bound too weakly by 0.4 eV for each Pr, 0.25 for Nd and 0.1 for Sm, and too strongly by up to 0.1 for Tb to Er and 0.2 for Tm.", "The steps are smaller in alloys. The energy above competing phases mostly cancels these steps. A frozen 4f shell overstates the lanthanides' contraction. In our r²SCAN tests against measured cells, insulators' volumes were typically 2% too large with Pr or Nd and 1 to 2% too small with Dy to Tm, against 0.5% too large with Y, La or Lu.", "Pr's filled 4f level can really lie above the anions' bands, and narrow the gap greatly. Pr₂O₃'s measured optical gap is 3.9 eV (quoted by Boust et al., arXiv:2110.00400), while in our test HSE06 gave 5.3 with that shell frozen.", "Our PAW files hold the 4f electrons of Pr in the core, as those of a trivalent ion, so its 4f moments and levels are left out unless a method treats that shell by name."]}, "notes": ["Pr is calculated as trivalent, with its 4f electrons held in the core, so their moment and levels are left out. Its PAW file is pslibrary's, regenerated by Quantum ESPRESSO 7.5's atomic code with an added f projector that was set by agreement with VASP."], "structure": {"cell": {"a": 8.139, "b": 16.001, "c": 3.617, "beta": 101.4}, "sites": [["Ca", "4b", 0, 0.1139, 0], ["Ca", "4b", 0.1275, 0.3184, 0.336], ["Pr", "2a", 0.3548, 0, 0.6662], ["B", "2a", 0.7399, 0, 0.3753], ["B", "4b", 0.3122, 0.1953, 0.7572], ["O", "2a", 0.1744, 0, 0.0841], ["O", "2a", 0.5671, 0, 0.277], ["O", "4b", 0.1587, 0.8308, 0.5583], ["O", "4b", 0.325, 0.4251, 0.4242], ["O", "4b", 0.3237, 0.27, 0.9473], ["O", "4b", 0.4537, 0.1467, 0.7606]], "relaxed_in": "r²SCAN", "starting_structure": "a measured one from the Crystallography Open Database", "before_relaxation": {"space_group": "Cm", "cell": {"a": 8.177, "b": 16.157, "c": 3.629, "beta": 101.4}, "sites": [["Ca", "4b", 0, 0.1137, 0], ["Ca", "4b", 0.1243, 0.3187, 0.3302], ["Pr", "2a", 0.3552, 0, 0.6677], ["B", "2a", 0.7386, 0, 0.3763], ["B", "4b", 0.3105, 0.1943, 0.755], ["O", "2a", 0.1802, 0, 0.0821], ["O", "2a", 0.5646, 0, 0.2779], ["O", "4b", 0.1572, 0.8301, 0.5591], ["O", "4b", 0.3236, 0.4261, 0.4243], ["O", "4b", 0.3249, 0.2696, 0.948], ["O", "4b", 0.4513, 0.1459, 0.7547]]}}, "values": {"volume_Å3_per_atom": 12.83, "density_g_per_cm3": 3.55, "formation_energy_eV_per_atom": -3.197, "band_gap_eV": 4.99, "least_direct_gap_eV": 4.99, "magnetic_order_without_4f_moments": "none"}, "measured": ["Measured at an unlisted temperature: a = 8.177 Å, b = 16.157 Å, c = 3.629 Å and β = 101.40° (Yu et al., CrystEngComm, 2013; COD 7209847). The relaxed volume is 1.8% smaller. In the measured cell, the relaxed fractional coordinates put every atom within 0.06 Å of its measured place."], "notes_on_the_results": {"notes": ["Relaxed Ca₄PrO(BO₃)₃: space group Cm, 18 atoms in the primitive cell, 12.83 Å³ per atom, 3.55 g/cm³", "Neighbours: Ca1 has 6 O at 2.29 to 2.41 Å [CaO₆ octahedron, angles 80 to 100°]. Ca2 has 8 O (6 at 2.32 to 2.58 and 2 at 2.95 Å). Pr has 6 O at 2.31 to 2.52 Å [PrO₆ octahedron, angles 74 to 105°; 2 more O at 3.13 Å]. B1 and B2 have 3 O at 1.37 to 1.39 Å. O1 has 2 Ca at 2.29 Å and 2 Pr at 2.31 and 2.32 Å. O2 has 1 B at 1.38 Å, 2 Pr at 2.43 and 2.52 Å and 2 Ca at 2.95 Å. O3 and O4 have 1 B at 1.38 Å and 3 Ca at 2.32 to 2.52 Å. O5 has 1 B at 1.37 Å and 4 Ca (3 at 2.33 to 2.58 and 1 at 2.95 Å). O6 has 1 B at 1.39 Å, 2 Ca at 2.34 and 2.35 Å and 1 Pr at 2.48 Å. The shortest Ca–B distance is 2.75 Å, Ca–Ca 3.57 Å, Pr–Pr 3.62 Å and Ca–Pr 3.81 Å.", "Formation energy: −3.197 eV per atom, from fcc Ca (space group Fm-3m), double hcp Pr (space group P6_3/mmc), α-rhombohedral B (space group R-3m) and O₂ molecules.", "Holding 4f in the core leaves false steps in formation energy. Beyond La's own error against measurement, our sesquioxides in plain r²SCAN are bound too weakly by 0.4 eV for each Pr, 0.25 for Nd and 0.1 for Sm, and too strongly by up to 0.1 for Tb to Er and 0.2 for Tm. Gd's and Lu's, with 4f in the valence, are 0.15 and 0.2 too weak on that scale. The steps are smaller in alloys. The energy above competing phases mostly cancels these steps. A frozen 4f shell overstates the lanthanides' contraction. In our r²SCAN tests against measured cells, insulators' volumes were typically 2% too large with Pr or Nd and 1 to 2% too small with Dy to Tm, against 0.5% too large with Y, La or Lu. Pr's filled 4f level can really lie above the anions' bands, and narrow the gap greatly. Pr₂O₃'s measured optical gap is 3.9 eV (quoted by Boust et al., arXiv:2110.00400), while in our test HSE06 gave 5.3 with that shell frozen.", "Magnetism: no moments survive from a start with parallel spins. Pr's 4f moment is left out, since its 4f electrons are held in the core.", "Band gap (r²SCAN): 4.99 eV, direct, at Γ."]}, "run_times": {"this_calculation": ["The learned potential PET-OMat, first guess at the structure, which DFT may not use (18 atoms): 13 s on 4 vCPUs (AMD EPYC).", "Our DFT code, r²SCAN single point (18 atoms, 48 k-points, spin-polarised): 22 s on 4 vCPUs (AMD EPYC).", "Our DFT code, r²SCAN single point (18 atoms, 192 k-points): 12 s on 16 vCPUs (AMD EPYC).", "Our DFT code, r²SCAN relaxation (18 atoms, 48 k-points, 6 steps): 11 s on 16 vCPUs (AMD EPYC).", "Our DFT code, r²SCAN single point with band energies (18 atoms, 48 k-points, bands at 94 k-points): 18 s on 16 vCPUs (AMD EPYC).", "Our DFT code, r²SCAN single point with band energies (18 atoms, 48 k-points, bands at 20 k-points): 15 s on 4 vCPUs (AMD EPYC).", "Together these used 14 vCPU-minutes."]}}